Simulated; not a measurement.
{"formula": "Rb2LiPdBr6", "space_group": "R-3m", "property": "orbital make-up of the electronic states", "method": {"name": "r²SCAN+rVV10, with Löwdin's projections of the states", "program": "our DFT code", "known_error": "In our tests on 61 crystals, our DFT code and VASP agreed within 0.05 eV on a centre and 1 point on a share nine times in ten, but another choice of orbitals often changes a share by 10 to 60% of itself, and typically moves a centre by 0.1 eV, or by 0.3 for an early metal's d and 0.7 for a metal's p."}, "notes": ["Our DFT code projects the states on free atoms' orbitals, made orthogonal by Löwdin's method, and our own script averages over energy, so counts and shares are approximate.", "A shell's centre is the mean energy of the middle 80% of its filled states, over all its element's atoms, and its marks are the means around their 10% and 90% points. Its count includes its share of the bonds, so a formally empty shell has one too.", "Energies are from the Fermi level, and states are counted down to −12 eV, or −17 for Rb 4p and Br 4p. A shell may have gaps between its marks, so its centre is a mean and needn't be a level. Weight in a distant band can pull a mark far out, and the centre too.", "Densities of states are of both spins, and are converged to about 5%, except beside narrow peaks and in dips. Those at the Fermi level are averaged over about 0.1 eV, so beside a steep edge they take in its tail.", "The empty d shell of Rb isn't projected on, though those of Ca, Sr and Ba are. So the other atoms' figures take in part of that weight, and can read up to about a fifth higher than they would beside one of those three.", "The rest of the states lies in shells that aren't named, such as most elements' outer s, or in no orbital, as between the atoms. Most metals' empty p shells aren't projected on, so their neighbours' counts and shares take in part of that weight.", "These states are calculated without spin–orbit coupling, which would split Br 4p and Rb 4p.", "The remaining notes are on the crystal's structure and ground state.", "Without a U, r²SCAN+rVV10 can turn an insulating oxide or halide with moments into a metal.", "r²SCAN+rVV10 can give a metal moments that are too large, or that the real one lacks, and can choose the wrong order."], "caution": "The crystal's structure or ground state is in some doubt; see the notes after the results.", "structure": {"cell": {"a": 7.304, "c": 37.269}, "sites": [["Rb", "6c", 0, 0, 0.1231], ["Rb", "6c", 0, 0, 0.2956], ["Li", "6c", 0, 0, 0.4185], ["Pd", "3a", 0, 0, 0], ["Pd", "3b", 0, 0, 0.5], ["Br", "18h", 0.1659, 0.8341, 0.4606], ["Br", "18h", 0.1641, 0.8359, 0.0399]], "relaxed_in": "r²SCAN+rVV10", "starting_structure": "a calculated one from the Alexandria database"}, "values": {"filled_shells": {"Rb 4p": {"electrons_per_atom": 6.0, "centre_eV": -10.34, "lower_mark_eV": -10.4, "upper_mark_eV": -10.3}, "Pd 4d": {"electrons_per_atom": 8.7, "centre_eV": -3.59, "lower_mark_eV": -5.0, "upper_mark_eV": -1.5}, "Br 4p": {"electrons_per_atom": 5.5, "centre_eV": -2.56, "lower_mark_eV": -4.5, "upper_mark_eV": -1.3}}, "states_at_the_fermi_level_per_eV_per_atom": 0.21, "mean_states_per_eV_per_atom_in_ranges_from_the_fermi_level": {"−1.5 to 0 eV": 0.47, "−0.3 to 0 eV": 0.18, "0 to 0.3 eV": 0.42, "0 to 1.5 eV": 0.2}, "shares_at_the_fermi_level_percent": {"Br 4p": 66, "Pd 4d": 30, "the rest": 4}, "states_at_the_fermi_level_per_eV_per_atom_of_its_element": {"Pd 4d": 0.64, "Br 4p": 0.23}}, "ground_state": {"method": "r²SCAN+rVV10", "program": "our DFT code", "energy_above_hull_meV_per_atom": 37, "magnetic_order": "ferromagnetic", "kind_of_order_is_decided_in_this_method": false}, "notes_on_the_results": {"notes": ["Within 1.5 eV of the Fermi level the density of states, per eV and atom and averaged over about 0.1 eV, is highest (2.31) at the lower end of that range. Within 1.5 eV of the Fermi level it is lowest (0.000) at the upper end of that range.", "The remaining notes are on the crystal's structure and ground state.", "The magnetic order is undecided, since the lowest states are too close to rank with confidence.", "The Pd ions lie on a symmetry axis and, by a rough count from the net moment, may have their d level partly filled. Uniform strains that split it led to no clearly lower state, but no run started from a Jahn–Teller distortion that alternates from ion to ion. So r²SCAN+rVV10 could have missed a gap that needs such a distortion, or an order of the orbitals or charges."]}, "run_times": {"this_property": ["Our DFT code, r²SCAN+rVV10 single point with density of states (20 atoms, 6×6×6 k-mesh, 11×11×11 k-mesh for the density of states, spin-polarised): 3.0 min on 16 vCPUs (Intel Xeon)."]}}